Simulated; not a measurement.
{"material": "amorphous Cu₅₇Ta₃₇Zr₆", "nominal_atomic_percent": {"Cu": 57.0, "Ta": 37.0, "Zr": 6.0}, "how_its_cells_were_made": "The learned potential PET-MAD-S 1.6 cooled 6 melts of about 100 atoms (starting temperature 2100 to 2500 K) at 16 to 20 K/ps, with its pressure corrected to DFT's, to 45% of their starting temperature, and then to 300 K in a few ps. VASP, in r²SCAN at one k-point, without spin, then relaxed each glass's atoms and volume at 0 K. So fast a quench leaves more disorder than a real glass has, and the composition may really crystallise or unmix.", "caution": "Some of these results are doubtful; see the notes after them.", "cell": "Number 2 of 6. One cell's values scatter about the glass's.", "atoms_in_the_cell": {"Cu": 57, "Ta": 37, "Zr": 6}, "structure": {"method": "A learned potential's quench, relaxed in r²SCAN by VASP.", "cubic_cell_side_angstrom": 11.44, "positions_angstrom": {"Cu": [[6.89, 9.32, 0.82], [5.11, 4.14, 2.33], [6.67, 5.36, 10.21], [7.61, 7.61, 10.69], [5.61, 4.23, 4.69], [2.88, 3.38, 1.35], [10.27, 10.54, 4.54], [0.28, 1.01, 3.69], [4.09, 4.73, 8.96], [2.99, 0.17, 3.95], [3.9, 2.37, 7.85], [6.75, 2.27, 3.47], [7.92, 1.85, 1.38], [5.51, 0.63, 8.68], [6.82, 7.83, 7.75], [4.29, 2.12, 3.55], [2.83, 8.48, 9.69], [5.39, 7.17, 9.51], [6.36, 6.44, 5.49], [2.54, 6.9, 5.66], [8.52, 1.76, 10.63], [8.2, 11.37, 9.24], [8.24, 9.56, 3.11], [3.09, 5.64, 1.56], [8.56, 7.64, 1.6], [0.48, 5.34, 0.9], [10.13, 9.79, 1.63], [8.59, 3.95, 9.8], [9.54, 6.06, 0.04], [1.09, 0.67, 10.51], [4.84, 8.81, 11.17], [11.21, 7.63, 1.37], [4.68, 4.38, 11.36], [10.42, 10.96, 10.01], [0.75, 3.02, 11.44], [2.98, 4.21, 3.79], [9.82, 8.67, 10.89], [6.73, 9.54, 9.65], [6.77, 11.39, 2.14], [10.25, 6.3, 5.25], [2.66, 8.89, 7.09], [9.06, 0.22, 2.77], [8.0, 6.9, 3.89], [3.57, 6.58, 10.84], [4.45, 6.78, 7.37], [7.2, 3.92, 0.61], [11.06, 4.76, 9.92], [6.3, 0.07, 11.0], [8.57, 10.92, 0.24], [8.83, 6.28, 9.15], [9.83, 3.65, 0.64], [7.46, 4.7, 2.9], [4.75, 9.31, 8.37], [10.2, 8.12, 3.61], [8.53, 6.56, 6.7], [10.85, 6.85, 7.84], [2.06, 4.87, 10.49]], "Ta": [[10.02, 5.45, 2.81], [2.32, 2.14, 5.58], [5.24, 8.7, 5.87], [1.91, 6.37, 8.08], [8.3, 0.8, 5.15], [5.9, 8.67, 3.17], [3.88, 11.28, 6.68], [4.33, 6.54, 3.7], [1.17, 10.94, 5.69], [8.2, 2.11, 7.68], [8.34, 3.92, 5.38], [0.55, 7.24, 10.34], [0.94, 9.78, 0.12], [2.97, 8.23, 1.5], [10.0, 11.1, 7.19], [8.32, 9.04, 5.6], [9.55, 2.77, 3.31], [0.08, 8.49, 5.93], [0.67, 4.58, 5.49], [0.89, 9.81, 2.97], [4.36, 10.54, 1.71], [10.0, 4.43, 7.58], [0.66, 3.46, 2.81], [6.09, 2.75, 9.84], [3.09, 9.08, 4.31], [5.85, 2.03, 6.1], [3.52, 4.56, 6.37], [10.64, 2.11, 9.18], [6.89, 10.77, 7.12], [10.84, 2.12, 6.13], [9.15, 8.81, 8.32], [1.41, 3.6, 8.09], [5.03, 1.83, 0.87], [5.63, 11.12, 4.47], [1.51, 0.85, 8.04], [0.6, 9.47, 8.62], [3.06, 2.46, 10.29]], "Zr": [[2.21, 0.84, 1.56], [3.61, 11.06, 10.22], [5.91, 6.51, 1.17], [10.73, 1.03, 1.05], [1.27, 6.66, 3.36], [6.58, 4.75, 7.56]]}}, "density": {"method": "The volume that VASP's r²SCAN gave after the learned potential's quench.", "known_error": "Against 31 measured amorphous metals it was 3% high on average, and its root-mean-square error in a change was 9%.", "g_per_cm3": 12.0}, "resistivity": {"method": "Calculated by the Kubo–Greenwood formula, in r²SCAN without spin, by our plane-wave PAW DFT code, at 500 eV on a shifted 3×3×3 mesh. The formula's delta function is broadened to a half-width of 0.1 eV at 1/e of its height. The conductivity is averaged over the axes. The structure is VASP's relaxed one, with no thermal motion, so the temperature enters only by the Fermi function. Spin–orbit coupling, localisation beyond the cell, and a real sample's impurities, voids and surfaces are left out.", "known_error": "It narrowly missed our bar on 93 measured amorphous metals with under 40% of Mn, Fe and Co. It was about 10% low on average, and the root-mean-square error of the logarithm was 26% (32% among films), against 53% for one constant. By a split made afterwards, the 71 that are based on transition metals give 21% against 28%, with 83% of clearly different pairs in the right order, where our bar is 85%. All ten that measure over 300 µΩ cm came out at 0.4 to 0.7 of that. Only one of the 93 held nitrogen, and none was a boride or phosphide of an early transition metal.", "at_300_k_microohm_cm": 159.0, "at_other_broadenings_microohm_cm": {"0.05 eV": 182.0, "0.2 eV": 149.0, "0.4 eV": 146.0}, "notes_on_the_results": {"cautions": ["Among the checked alloys that were calculated at 100 to 200 µΩ cm, one constant did as well as this method (22%), so a small difference from another such alloy may not be real."]}}, "density_of_states": {"method": "Our sums over the same levels, in r²SCAN without spin, by our plane-wave PAW DFT code, each broadened by exp(−x²/s²) with s = 0.15 eV, and counting both spins.", "known_error": "It wasn't checked against measurements. A measured Sommerfeld coefficient is larger than the bare one, by the electrons' coupling to vibrations and spins.", "at_the_fermi_level_per_ev_and_atom": 0.64}, "notes_on_the_results": {"caution": ["Some or all of this alloy's cells have partly unmixed, into domains about as wide as a cell. So the values can depend on the cell's size, and needn't be a uniform glass's."]}, "run_times": ["r²SCAN ground state and Kubo–Greenwood sums in our DFT code (100 atoms): 334 s on 16 vCPUs (AMD EPYC)."]}